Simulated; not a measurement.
{"material": "amorphous SiO₂/largely crystalline HfO₂ with an oxide layer of 50% In and 50% U", "family": "dipole layers between amorphous silica and largely crystalline hafnia", "design": {"dopant": "U", "codopant": "In", "share": 50}, "added_cations_1e14_per_cm2": {"In": 3.63, "U": 3.63}, "method": "Learned potentials made this structure. NEP89 quenched the two films, and PET-MAD relaxed them, and then, with every mass set to 25 u, melted the middle of the stack at 5000 K, held it at 3200 K for 4.5 ps, cooled it to 1400 K in 9 ps and then to 100 K, and relaxed it. r²SCAN at 500 eV (PAW, Γ point, dipole correction) then relaxed it for up to 12 steps, towards 0.12 eV/Å. Atoms tagged 0 stayed where the potentials put them, and those tagged 2 moved as one body. The undoped stacks' and crystalline oxides' values were calculated beforehand in the DFT code, with the same PAW files. A threshold shift is the vacuum step of a blank, which is the same stack with a layer of HfO₂, less this stack's.", "check_against_measurements": "This method missed its check: for six elements, differences between mean shifts were 0.32 V off, where 0.25 was allowed and predicting no change gives 0.44. That supports a large change's direction, and not its size. The other quantities are unchecked. No measured shift was compared for In. No measured shift was compared for U.", "limits": "There is no silicon channel, gate metal or fixed charge, and the layer was put at the interface by hand. The potentials have no explicit long-range electrostatics. PET-MAD's energies favour large dipoles more than r²SCAN's do, so it probably exaggerates differences between layers. The slab's free faces can set its gap. The melt's height is fixed by an assumed volume for each oxide, which the added thickness mostly repeats.", "note": "This is one small glass. Its step scatters from glass to glass by 0.6 to 1.2 V, depending on the layer, so only the mean of many is a prediction. A state's shares are as the DFT code divides it among the atoms, and another division would give other shares.", "zero_of_the_shifts": "The blank only adds HfO₂ to HfO₂, which should shift nothing, yet its vacuum step lies 0.26 ± 0.05 V from that of the stack with no layer, for an unknown cause. So the zero of these shifts is unsure by about that much, and those from the blank were mostly more negative than the measured ones. This layer's mean shift is negative from the blank and positive from the stack with no layer, so the calculation doesn't show which way it moves a threshold.", "threshold_shift_of_all_cells_V": {"mean": -0.14, "standard_error": 0.062, "cells": 125, "mean_from_the_stack_with_no_layer": 0.115}, "r2SCAN": {"vacuum_step_hafnia_less_silica_eV": -0.417, "slab_gap_eV": 0.859, "highest_filled_state_shares": {"O": 0.96, "Si": 0.0, "Hf": 0.04, "U": 0.0, "In": 0.0}, "lowest_empty_state_shares": {"O": 0.08, "Si": 0.0, "Hf": 0.0, "U": 0.92, "In": 0.0}, "threshold_shift_V": -0.599, "largest_force_left_eV_per_angstrom": 0.12, "dopants": {"In": {"effective_coordination_number": 5.2, "oxygen_bond_angstrom": 2.17, "share_of_its_oxygens_on_Si": 0.5, "share_of_its_oxygens_on_Hf": 0.45}, "U": {"effective_coordination_number": 3.91, "oxygen_bond_angstrom": 1.968, "share_of_its_oxygens_on_Si": 0.16, "share_of_its_oxygens_on_Hf": 0.58}}, "Si_O_Si_bridges": 42, "oxygens_on_one_Si": 12, "O_O_bonds": 0}, "structure_from_the_learned_potentials": {"cell_angstrom": [10.5, 10.5, 30.0], "elements": "O Si O O O Si Si Si Si O O Si O O O O Si O O O O O O Si O Si O O O O O Si O O O O Si O O Si O O Si O Si Si O O O Si Si Si Si O Si Si O Si O O O Si Si O O O O O O O O O O Hf O O O Hf Hf Hf O O O Hf O O O O Hf Hf Hf Hf O Hf Hf O O O O O Hf Hf O O O Hf Hf Hf O O O O O O O Hf O O O O O O O Hf O O Hf Hf Hf O O Hf O O O O Hf O O O O O O Hf O O U In O O O U O O O In U O O O U O In O O O O In O O", "tags": "10011101111111000001100011010111011110101011100001010001110100000111000122221112212121111111212211222121222122221112111221121212211122112211221211111111111111111111111111", "positions_angstrom": [[5.29, 9.312, 12.704], [4.524, 10.298, 5.938], [1.972, 4.996, 6.484], [3.314, 0.226, 9.757], [3.618, 4.354, 12.998], [3.39, 1.683, 10.449], [3.104, 3.962, 7.054], [9.641, 6.719, 13.998], [5.876, 9.449, 11.2], [1.098, 7.914, 10.616], [10.054, 3.407, 10.611], [1.6, 7.521, 12.114], [3.614, 1.587, 12.038], [7.558, 2.592, 10.259], [4.598, 0.019, 7.576], [3.506, 0.895, 5.275], [0.924, 6.164, 6.949], [7.426, 4.479, 6.331], [9.435, 8.549, 8.648], [8.278, 0.964, 12.236], [6.104, 0.516, 10.908], [1.912, 10.171, 6.88], [0.801, 6.593, 8.518], [9.848, 1.529, 6.282], [9.559, 9.157, 11.836], [8.576, 7.89, 11.566], [3.828, 8.836, 5.714], [4.075, 7.691, 14.632], [4.62, 3.964, 6.387], [1.991, 2.509, 10.251], [4.691, 5.158, 10.676], [10.436, 7.52, 9.518], [3.237, 8.404, 8.233], [5.618, 6.037, 12.934], [8.346, 7.292, 13.077], [0.45, 6.681, 12.996], [1.772, 9.856, 14.209], [7.57, 10.186, 7.531], [4.693, 7.602, 17.325], [2.565, 8.672, 6.758], [0.285, 0.923, 11.364], [9.697, 3.078, 6.689], [7.0, 1.731, 11.508], [7.154, 8.45, 11.137], [4.21, 5.596, 12.168], [2.15, 1.126, 6.158], [9.974, 0.565, 7.596], [9.91, 5.659, 6.565], [6.497, 2.114, 6.918], [4.668, 4.184, 9.401], [7.138, 0.727, 6.348], [9.372, 0.18, 11.355], [8.919, 4.444, 7.037], [8.658, 4.427, 8.656], [4.135, 9.626, 8.861], [8.532, 3.91, 10.224], [5.095, 8.885, 9.904], [0.709, 2.492, 11.219], [6.092, 4.233, 8.533], [1.886, 8.872, 12.941], [2.488, 2.455, 7.054], [8.942, 10.105, 8.414], [6.124, 3.7, 6.99], [1.508, 7.546, 6.275], [8.492, 1.073, 5.503], [7.999, 4.818, 11.446], [8.749, 0.193, 9.874], [9.282, 6.903, 10.506], [3.309, 4.565, 8.52], [6.03, 0.002, 5.402], [0.724, 1.404, 5.425], [4.534, 2.615, 9.787], [3.585, 2.709, 22.907], [5.336, 3.826, 23.188], [0.089, 5.236, 22.706], [5.329, 5.197, 24.657], [0.71, 4.354, 18.799], [6.986, 10.164, 20.466], [4.164, 0.869, 18.004], [7.088, 1.243, 24.298], [7.086, 10.486, 22.716], [8.586, 9.058, 20.7], [1.834, 10.447, 24.67], [6.306, 8.971, 17.056], [7.083, 7.96, 22.899], [3.564, 7.497, 19.878], [6.936, 7.158, 15.908], [9.871, 7.584, 15.316], [3.11, 2.595, 13.651], [5.042, 3.916, 16.556], [0.129, 5.024, 20.581], [3.586, 10.03, 20.66], [3.574, 5.237, 22.707], [1.67, 8.146, 19.335], [8.839, 3.825, 23.191], [8.832, 5.2, 24.658], [5.346, 9.246, 21.129], [8.948, 6.187, 18.019], [8.841, 10.447, 24.668], [5.336, 10.448, 24.671], [5.333, 9.078, 23.198], [5.035, 6.611, 18.971], [3.582, 10.485, 22.714], [1.821, 9.194, 21.061], [0.088, 2.71, 22.909], [3.579, 6.488, 24.292], [1.836, 3.827, 23.195], [3.392, 3.396, 19.773], [0.087, 10.488, 22.71], [0.082, 7.962, 22.902], [5.339, 2.39, 24.718], [1.828, 7.64, 24.722], [1.649, 2.482, 15.204], [6.646, 9.56, 15.032], [5.876, 10.28, 18.71], [3.587, 1.24, 24.298], [3.646, 5.204, 15.889], [2.919, 9.88, 18.727], [7.33, 1.601, 20.342], [1.838, 2.39, 24.725], [5.334, 7.638, 24.72], [5.475, 2.527, 18.026], [6.772, 7.716, 18.998], [7.081, 6.49, 24.287], [8.284, 9.207, 17.444], [7.078, 5.236, 22.702], [8.923, 7.925, 18.969], [8.834, 9.078, 23.194], [0.088, 1.239, 24.298], [4.696, 10.267, 16.46], [2.745, 2.43, 18.074], [7.965, 5.599, 16.428], [7.09, 2.711, 22.904], [8.829, 7.64, 24.719], [0.439, 1.551, 19.476], [8.865, 4.152, 20.848], [1.832, 9.078, 23.195], [3.581, 7.961, 22.908], [1.899, 3.986, 21.015], [0.144, 8.857, 18.25], [1.832, 5.198, 24.669], [8.837, 2.39, 24.725], [2.978, 0.42, 14.198], [0.082, 6.492, 24.292], [0.307, 0.083, 14.282], [4.538, 2.404, 15.16], [7.061, 3.41, 19.522], [7.132, 4.356, 13.28], [0.144, 6.954, 20.073], [3.996, 1.418, 20.145], [10.161, 1.048, 16.6], [0.258, 2.561, 17.997], [8.44, 3.02, 18.305], [1.089, 2.89, 12.773], [4.014, 4.878, 18.602], [6.209, 7.781, 13.957], [10.349, 2.296, 14.679], [6.599, 4.349, 15.376], [1.782, 8.994, 15.621], [8.963, 5.31, 14.49], [2.954, 7.128, 16.005], [8.593, 2.512, 14.315], [10.111, 9.435, 16.292], [10.197, 3.649, 16.438], [6.252, 2.555, 12.668], [6.475, 5.008, 17.896], [2.999, 6.693, 12.051], [5.08, 0.297, 14.448], [5.43, 3.83, 20.651], [1.959, 6.892, 17.577]]}, "structure_after_r2SCAN": {"cell_angstrom": [10.5, 10.5, 30.0], "elements": "O Si O O O Si Si Si Si O O Si O O O O Si O O O O O O Si O Si O O O O O Si O O O O Si O O Si O O Si O Si Si O O O Si Si Si Si O Si Si O Si O O O Si Si O O O O O O O O O O Hf O O O Hf Hf Hf O O O Hf O O O O Hf Hf Hf Hf O Hf Hf O O O O O Hf Hf O O O Hf Hf Hf O O O O O O O Hf O O O O O O O Hf O O Hf Hf Hf O O Hf O O O O Hf O O O O O O Hf O O U In O O O U O O O In U O O O U O In O O O O In O O", "tags": "10011101111111000001100011010111011110101011100001010001110100000111000122221112212121111111212211222121222122221112111221121212211122112211221211111111111111111111111111", "positions_angstrom": [[5.38, 9.319, 12.661], [4.524, 10.298, 5.938], [1.972, 4.996, 6.484], [3.295, 0.207, 9.747], [3.686, 4.391, 13.006], [3.379, 1.686, 10.383], [3.104, 3.962, 7.054], [9.705, 6.739, 13.923], [5.921, 9.448, 11.141], [1.148, 7.947, 10.57], [10.074, 3.484, 10.603], [1.664, 7.545, 12.059], [3.62, 1.644, 11.966], [7.597, 2.587, 10.289], [4.598, 0.019, 7.576], [3.506, 0.895, 5.275], [0.924, 6.164, 6.949], [7.426, 4.479, 6.331], [9.435, 8.549, 8.648], [8.219, 0.857, 12.234], [6.1, 0.517, 10.818], [1.912, 10.171, 6.88], [0.801, 6.593, 8.518], [9.848, 1.529, 6.282], [9.635, 9.164, 11.786], [8.629, 7.915, 11.518], [3.828, 8.836, 5.714], [4.152, 7.729, 14.536], [4.62, 3.964, 6.387], [1.973, 2.488, 10.154], [4.719, 5.126, 10.666], [10.462, 7.539, 9.506], [3.237, 8.404, 8.233], [5.673, 6.059, 12.891], [8.404, 7.327, 13.025], [0.52, 6.696, 12.931], [1.866, 9.908, 14.118], [7.57, 10.186, 7.531], [4.752, 7.545, 17.186], [2.565, 8.672, 6.758], [0.248, 1.014, 11.404], [9.697, 3.078, 6.689], [6.994, 1.692, 11.492], [7.224, 8.483, 11.054], [4.265, 5.615, 12.146], [2.15, 1.126, 6.158], [9.974, 0.565, 7.596], [9.91, 5.659, 6.565], [6.497, 2.114, 6.918], [4.67, 4.174, 9.38], [7.138, 0.727, 6.348], [9.384, 0.19, 11.348], [8.919, 4.444, 7.037], [8.658, 4.427, 8.656], [4.135, 9.626, 8.861], [8.536, 3.927, 10.221], [5.112, 8.867, 9.873], [0.732, 2.552, 11.167], [6.092, 4.233, 8.533], [1.971, 8.898, 12.87], [2.488, 2.455, 7.054], [8.942, 10.105, 8.414], [6.124, 3.7, 6.99], [1.508, 7.546, 6.275], [8.492, 1.073, 5.503], [7.978, 4.84, 11.424], [8.782, 0.218, 9.862], [9.336, 6.89, 10.497], [3.309, 4.565, 8.52], [6.03, 0.002, 5.402], [0.724, 1.404, 5.425], [4.533, 2.595, 9.71], [3.623, 2.575, 22.733], [5.374, 3.691, 23.014], [0.127, 5.102, 22.532], [5.367, 5.062, 24.483], [0.668, 4.308, 18.611], [7.042, 10.059, 20.348], [4.174, 0.795, 17.86], [7.126, 1.108, 24.124], [7.124, 10.352, 22.542], [8.637, 8.947, 20.584], [1.872, 10.312, 24.496], [6.373, 8.942, 16.968], [7.121, 7.826, 22.724], [3.624, 7.46, 19.715], [7.036, 7.094, 15.823], [9.957, 7.616, 15.222], [3.175, 2.61, 13.605], [5.066, 3.907, 16.523], [0.156, 4.938, 20.445], [3.648, 9.908, 20.498], [3.612, 5.102, 22.532], [1.714, 8.068, 19.2], [8.877, 3.69, 23.017], [8.87, 5.065, 24.484], [5.408, 9.121, 20.959], [8.988, 6.111, 17.932], [8.879, 10.313, 24.494], [5.374, 10.313, 24.497], [5.371, 8.943, 23.024], [5.106, 6.566, 18.847], [3.62, 10.351, 22.54], [1.867, 9.101, 20.891], [0.126, 2.575, 22.735], [3.617, 6.353, 24.118], [1.874, 3.693, 23.02], [3.472, 3.295, 19.677], [0.125, 10.353, 22.536], [0.12, 7.827, 22.728], [5.377, 2.255, 24.543], [1.866, 7.506, 24.547], [1.674, 2.499, 15.138], [6.778, 9.567, 14.972], [5.872, 10.215, 18.589], [3.625, 1.106, 24.124], [3.692, 5.218, 15.794], [2.946, 9.8, 18.55], [7.375, 1.507, 20.126], [1.876, 2.255, 24.551], [5.372, 7.503, 24.546], [5.506, 2.481, 17.967], [6.828, 7.682, 18.864], [7.119, 6.356, 24.113], [8.345, 9.191, 17.383], [7.116, 5.101, 22.528], [8.992, 7.859, 18.86], [8.872, 8.943, 23.02], [0.126, 1.104, 24.124], [4.749, 10.204, 16.316], [2.768, 2.382, 17.964], [8.055, 5.508, 16.336], [7.128, 2.576, 22.73], [8.867, 7.505, 24.544], [0.328, 1.525, 19.311], [8.893, 4.042, 20.662], [1.87, 8.943, 23.021], [3.619, 7.826, 22.733], [1.916, 3.878, 20.817], [0.199, 8.795, 18.131], [1.87, 5.063, 24.494], [8.875, 2.256, 24.55], [3.091, 0.447, 14.116], [0.12, 6.357, 24.117], [0.419, 0.18, 14.135], [4.576, 2.407, 15.138], [7.11, 3.334, 19.398], [7.129, 4.327, 13.238], [0.209, 6.865, 19.932], [4.009, 1.308, 20.002], [10.155, 1.045, 16.441], [0.28, 2.536, 17.821], [8.444, 2.968, 18.126], [1.187, 2.988, 12.692], [4.086, 4.807, 18.493], [6.329, 7.79, 13.905], [10.4, 2.334, 14.517], [6.65, 4.291, 15.322], [1.833, 9.045, 15.528], [9.036, 5.328, 14.394], [3.026, 7.154, 15.87], [8.677, 2.621, 14.044], [10.156, 9.434, 16.216], [10.121, 3.634, 16.227], [6.234, 2.485, 12.67], [6.535, 4.955, 17.822], [3.058, 6.708, 12.0], [5.217, 0.336, 14.36], [5.473, 3.68, 20.563], [2.013, 6.849, 17.39]]}, "run_times": ["melt and quench of 2 cells with the learned potential PET-MAD, 64 runs (170 atoms): 2,720 to 5,560 s each on 4 vCPUs (AMD EPYC, Intel Xeon).", "r²SCAN relaxation, 128 runs (170 atoms): 458 to 3,159 s each on 16 vCPUs (AMD EPYC, Intel Xeon).", "HSE06 single point, 4 runs (170 atoms): 828 to 1,350 s each on 16 vCPUs (AMD EPYC, Intel Xeon)."]}